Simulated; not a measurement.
{"formula": "Sc2Pt4GaAl", "space_group": "P4/mmm", "property": "optical response and colour of a metal", "method": {"name": "r²SCAN", "program": "dft", "known_error": "In our tests on 21 metals, its reflectance near 633 nm missed the measured one by 4 percentage points in the median, but by 19 to 28 in copper, TiN and AuAl₂, and in an earlier test by 38 in VN."}, "notes": ["The spectrum is that of independent particles, without local fields or spin–orbit coupling. The free electrons' damping isn't calculated, but taken as 0.1 eV. The transitions between bands are smeared by 0.1 eV, and their lifetimes, which would smooth peaks and dips, are left out.", "A reflectance is a flat surface's at normal incidence, and the colour is that of its mirror reflection in daylight. They and ε are means over polarisations. The film is free-standing and has that mean ε, and the sunlight is AM1.5G. The sphere is far smaller than the wavelength, and a value for a range is a mean over photon energy. The dip is the lowest clear local minimum from 390 to 750 nm, and its place is only rough.", "The lowest plasmon is taken as the first energy at which ε₁ rises through zero with an ε₂ under 2, or under 5 if that zero is sharp. The strongest peak of energy loss can lie far higher. Over 8 eV ε₁ often grazes zero, so the plasmon can be many eV wide, and another zero could have counted. Its energy hasn't been tested against measurement."], "caution": "The crystal's structure or ground state is in some doubt; see the notes after the results.", "structure": {"cell": {"a": 4.475, "c": 6.411}, "sites": [["Sc", "1a", 0, 0, 0], ["Sc", "1d", 0.5, 0.5, 0.5], ["Pt", "4i", 0, 0.5, 0.2458], ["Ga", "1b", 0, 0, 0.5], ["Al", "1c", 0.5, 0.5, 0]], "relaxed_in": "r²SCAN", "starting_structure": "a calculated one from the Open Quantum Materials Database"}, "values": {"unscreened_plasma_energy_of_free_electrons_eV": 6.2, "least_unscreened_plasma_energy_over_polarisations_eV": 6.13, "polarisation_of_plasmon_and_onset": "none, as they are those of the mean ε", "lowest_plasmon_eV": 14.21, "interband_onset_eV": null, "reflectance_percent": {"450 nm": 30, "550 nm": 47, "633 nm": 74, "650 nm": 76}, "permittivity_at_633_nm": {"ε1": -9.0, "ε2": 5.5}, "dip_in_reflectance": {"wavelength_nm": 460, "reflectance_percent": 29}, "interband_ε2": {"0.5 eV": 58, "0.75 eV": 52, "1 eV": 51, "1.25 eV": 23, "1.5 eV": 11, "2 eV": 4.8, "3 eV": 6.7, "5 eV": 9.8}, "plasmonic_quality_−ε1/ε2_at_633_nm": 1.6, "colour_CIELAB": {"L*": 77, "a*": 15, "b*": 26, "C*": 30}, "sunlight_absorbed_by_an_opaque_piece_percent": 32, "daylight_through_a_10_nm_film_percent": 57, "width_of_hyperbolic_range_eV": 0.0, "absorption_of_a_small_sphere_in_water_um2_per_um3": {"400 to 700 nm": 29, "700 to 1350 nm": 2.8}, "mean_interband_ε2_from_800_to_2500_nm": 39}, "ground_state": {"method": "r²SCAN", "program": "dft", "energy_above_hull_meV_per_atom": 92, "magnetic_order": "none"}, "notes_on_the_results": {"notes": ["The free electrons' plasma energy is 6.20 eV (6.1 across c and 6.3 along c). The mean ε₁ first rises through zero at 2.49 eV, but with an ε₂ of 5.6 that is too damped to count as a plasmon. The lowest zero that is sharp, or has little loss, is the plasmon at 14.21 eV.", "Up to 8 eV, the mean ε₂ of the transitions between bands has local peaks of 11 at 4.3 eV and 13 at 5.4 eV. It is already over 1 at 0.3 eV, the lowest energy that is looked at, so no onset is given. A clear window, in which it stays under 1 just above the plasmon, is looked for only where the plasmon lies under 5 eV.", "At 633 nm, depending on the polarisation, it reflects 72% across c and 77% along c, a contrast of 4 points by the unrounded values.", "Between 0.5 and 5 eV, a small sphere of it in water absorbs with its most prominent peak at 2.21 eV, where its cross-section for each volume is 48 μm² per μm³ and ε is −4.3 + 4.5i for the polarisation that absorbs most. The sphere's plasmon needs ε₁ near −3.5 and a small ε₂.", "From 2.46 eV to 2.53 eV, ε₁ is negative for one polarisation and positive for another. But to count as hyperbolic it has to be larger in size than ε₂ in both, and no such range is 0.05 eV wide. Within that stretch it comes nearest at 2.50 eV, where ε is 0.43 + 6.0i across c and −0.42 + 5.0i along c.", "The remaining notes are on the crystal's structure and ground state.", "Started from a learned potential's guess instead, DFT relaxes the crystal into another form, with space group P4/mmm and 15.80 Å³ per atom, which is 8 meV per atom lower, and which the energy above the hull doesn't count."]}, "run_times": {"this_property": ["r²SCAN single point with independent-particle optics (8 atoms, 490 k-points, 245-point k-mesh for the optics, 127 bands, k·p interpolation between the k-points): 1.9 min on 4 vCPUs (Intel Xeon)."]}}